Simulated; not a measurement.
{"formula": "CaPtTeO6", "space_group": "P312", "property": "Seebeck coefficient against doping and temperature", "of": {"carriers": "electrons"}, "method": {"name": "Boltzmann equation at a constant relaxation time, on HSE06's bands with spin–orbit coupling, as our own script fitted them to its levels and r²SCAN's", "program": "The DFT code and BoltzTraP2 26.3.1", "known_error": "In our only tests with gaps over 1 eV in r²SCAN, on three oxides and TiCoSb, whose gaps reach 2.2 eV, it fell short of all 14 measured coefficients, typically by a third."}, "notes": ["BoltzTraP2 interpolated the bands from 73 k-points that symmetry leaves distinct, and misses further points near the edges by about 2 meV.", "Each mass is that of one parabolic band with as many electrons and the same conductivity or Seebeck coefficient.", "The values without an axis are for grains of all orientations side by side.", "While one sign of carrier conducts, the coefficient depends on how the relaxation time changes with energy, and not on its length. The second set of values has scattering in proportion to the density of states, which in doped crystals missed measurements by more, nearly always falling short, and sometimes had the wrong sign.", "Doping only moves the Fermi level in the static crystal's bands, which is crude at 10²¹ per cm³. Phonon drag and polarons are left out, and whether the crystal can be so doped or so heated isn't calculated.", "The remaining notes are on the crystal's structure and ground state.", "In our tests on compounds of Rh, Ir, Pd, Pt or Au with oxygen or a halogen, the gap in r²SCAN was typically 30 to 50% narrower than HSE06's, which may itself be too wide."], "caution": "Some of these results are doubtful; see the notes after them.", "structure": {"cell": {"a": 5.204, "c": 5.017}, "sites": [["Ca", "1a", 0, 0, 0], ["Pt", "1d", "1/3", "2/3", 0.5], ["Te", "1f", "2/3", "1/3", 0.5], ["O", "6l", 0.3677, 0.0099, 0.7133]], "relaxed_in": "r²SCAN", "starting_structure": "a calculated one, made by putting other elements into a structure from the Materials Project or the Crystallography Open Database and relaxing it with the learned potential PET-OMat"}, "values": {"net_doping_per_cm3": [1e+18, 1e+19, 1e+20, 1e+21], "seebeck_coefficient_microvolt_per_K": {"300 K": [-629, -432, -243, -106], "600 K": [-744, -546, -350, -171], "900 K": [-793, -595, -398, -206]}, "seebeck_coefficient_with_scattering_by_density_of_states_microvolt_per_K": {"300 K": [-558, -360, -174, -40], "600 K": [-661, -463, -268, -103], "900 K": [-724, -526, -330, -149]}, "seebeck_coefficient_by_axis_microvolt_per_K": {"a": {"300 K": [-632, -434, -245, -108], "600 K": [-745, -547, -352, -172], "900 K": [-794, -596, -398, -206]}, "c": {"300 K": [-616, -419, -229, -98], "600 K": [-733, -535, -340, -168], "900 K": [-788, -590, -393, -204]}}, "conductivity_over_relaxation_time_1e18_per_ohm_m_s": {"300 K": [0.011, 0.11, 1.1, 10], "600 K": [0.0098, 0.098, 0.97, 9.0], "900 K": [0.0085, 0.085, 0.84, 7.9]}, "conductivity_over_relaxation_time_by_axis_1e18_per_ohm_m_s": {"a": {"300 K": [0.014, 0.14, 1.4, 13], "600 K": [0.012, 0.12, 1.2, 12], "900 K": [0.011, 0.11, 1.1, 10]}, "c": {"300 K": [0.0055, 0.055, 0.53, 4.2], "600 K": [0.0044, 0.044, 0.43, 3.8], "900 K": [0.0036, 0.036, 0.36, 3.3]}}, "fermi_level_above_the_conduction_band_bottom_eV": {"300 K": [-0.12, -0.06, 0.0, 0.11], "600 K": [-0.31, -0.19, -0.07, 0.08], "900 K": [-0.52, -0.35, -0.16, 0.03]}, "conductivity_mass_in_electron_masses": {"300 K": [2.6, 2.6, 2.6, 2.8], "600 K": [2.9, 2.9, 2.9, 3.1], "900 K": [3.3, 3.3, 3.4, 3.6]}, "seebeck_mass_in_electron_masses": {"300 K": [2.9, 2.9, 3.0, 3.9], "600 K": [3.5, 3.5, 3.5, 3.7], "900 K": [3.4, 3.4, 3.4, 3.4]}, "highest_power_factor_over_relaxation_time_1e10_W_per_m_K2_s": {"300 K": 11, "600 K": 27, "900 K": 33}, "doping_at_that_power_factor_per_cm3": {"300 K": 1e+21, "600 K": 1e+21, "900 K": 1e+21}, "seebeck_coefficient_at_that_power_factor_microvolt_per_K": {"300 K": -106, "600 K": -171, "900 K": -206}, "gap_of_these_bands_eV": 4.0}, "ground_state": {"method": "r²SCAN", "program": "dft", "energy_above_hull_meV_per_atom": 0, "magnetic_order": "none"}, "notes_on_the_results": {"notes": ["The bands are r²SCAN's, corrected by a fit to HSE06's own levels at 43 k-points. Near the edges the fit misses a point that is left out of it by about 7 meV, on average.", "The bands have a gap of 4.00 eV, against a gap of 2.68 eV in r²SCAN with spin–orbit coupling.", "Within 0.3 eV of their bottom, the conduction bands have minima at a point near k = (0.67, −0.33, 0.26) (2 valleys, in one spin–orbit branch), at a point near k = (0.67, −0.33, 0.33) (2 valleys, in one spin–orbit branch, 0.11 eV higher) and at Γ (one valley, 0.25 eV higher). Here k is in the reciprocal axes of the conventional cell. Valleys with a barrier of under 15 meV between them count as one. Where the coupling parts the spins, a valley that is named for a point may lie beside it.", "The highest power factor is sought among the dopings of 10¹⁷ to 10²¹ per cm³ that give the coefficient the carriers' own sign, and leave the Fermi level within 0.5 eV of the gap. At 300, 600 and 900 K it is still rising at one of those limits."]}, "run_times": {"this_property": ["r²SCAN+SOC single point with band energies, 2 runs (9 atoms, 96 k-points): 15 s (bands at 52 k-points) and 19 s (bands at 58 k-points) on 16 vCPUs (Intel Xeon).", "r²SCAN+SOC single point with band energies, 2 runs (9 atoms, 96 k-points): 25 s (bands at 7 k-points) and 27 s (bands at 13 k-points) on 4 vCPUs (Intel Xeon).", "Gaussian-process model of a hybrid's correction to the bands, 3 runs: 1 s each on 4 vCPUs (AMD EPYC), summing to 3 s.", "HSE06+SOC single point with band energies, 2 runs (9 atoms, 4×4×4 k-mesh, light settings): 2.0 min (bands at 12 k-points) and 2.2 min (bands at 18 k-points) on 16 vCPUs (Intel Xeon).", "BoltzTraP2, band interpolation and Boltzmann transport (9 atoms, 12 bands, 73 irreducible k-points): 7 s on 4 vCPUs (AMD EPYC).", "BoltzTraP2, band interpolation and search for valleys (9 atoms, 12 bands, 73 irreducible k-points): 3 s on 4 vCPUs (AMD EPYC).", "Together these used 80 vCPU-minutes."]}}